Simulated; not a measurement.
{"molecule": "TaMe4", "what": "How tetramethyltantalum ionises, takes up an electron and breaks into ions, in the gas", "formula": "C4H12Ta", "ligands": {"Me": "methyl"}, "about": "Each species is calculated as one molecule in vacuum, in its lowest form found. Molecules are chosen to fill series, and some have never been made.", "series": ["The ions of MMe4, in the gas", "The ions of TaX4, in the gas", "The ions of TaMeₙ, in the gas", "The ions of TaMe₄₋ₙClₙ, in the gas", "Ions by the loss of Me from MMe4, in the gas", "Ions by the loss of X from TaX4, in the gas", "Ions by the loss of Me from TaMeₙ, in the gas"], "method": {"program": "PySCF 2.15.1, with density fitting. Our own code converges most of its orbitals, by direct minimisation, moves the atoms, and does some of its sums in a faster order.", "structures": "Relaxed in ωB97X-D3(BJ) and def2-TZVP (def2-SVP on C and H past 12 atoms), with core potentials beyond Kr, and with diffuse s and p functions for an anion. Differences of its forces gave the harmonic vibrations. Hirshfeld's charges and spins rest on spherical, spin-restricted Hartree–Fock atoms in their ground configurations, with fractional fillings.", "search": "A neutral's shapes, conformers and spins were searched with the learned potential OrbMol-v2, and then with DFT. Each ion was relaxed in its likely spins, first in def2-SVP, from the neutral's structure, from forms that the potential proposed and, with up to 8 atoms, from stretched and bent ones. It's the lowest form that any start reached, even if its bonds changed. Other isomers weren't searched for, and may lie lower.", "energies": "Differences of single points on those structures, with all electrons and scalar relativity (X2C), in x2c-TZVPPall with diffuse s, p and d functions (on H, x2c-TZVPall with a diffuse s). Each electronic state is the lowest found in ωB97X-D3(BJ), and the other methods start from it. Open shells are unrestricted, and so is a singlet where that was found to lower it. The main method is ωB97M-V, whose VV10 term is added after convergence, and B2GP-PLYP is a double hybrid. Each species has the spin that is lowest in ωB97M-V, unless all three other functionals put another lower. PBE0, and r²SCAN more so, tend to spread a hole or an extra electron too widely, which makes such ions too stable. An anion counts only if it holds its electron, in ωB97M-V and at its own structure, since the energy of one that doesn't depends on the basis.", "CCSD(T)": "On BHandHLYP's determinant of the same state, in x2c-QZVPPall with diffuse s to f functions (on H, x2c-TZVPPall with diffuse s and p). The empty orbitals are cut to the natural ones with fillings over about 10⁻⁴, and MP2 adds the rest. The valence is correlated, with the outer core of groups 1 to 12 and the filled d shell of groups 13 and 14. It isn't extrapolated to a complete basis.", "shared_terms": "Every method's value includes the same spin–orbit shift, from two-component X2C with Boettger's screening, in a split-valence basis, with 30% exact and 70% non-collinear Slater exchange, whose spin part is scaled where a transition metal's spin would otherwise change. In tests that scaling itself lowered a state by up to 0.14 eV (2% of an ionisation energy), and which states had it isn't recorded. The shift can also miss much of a degenerate level's lowering, which matters most in small radicals of heavy metals. Adiabatic values and thresholds are for 0 K, with the same unscaled zero-point energies. Vertical ones have none. An affinity is positive where the anion lies below the neutral.", "neutrals_whose_search_was_refined_in_PBE0-D3(BJ)_in_dft": ["TaMe4", "TaMe3", "CH3"]}, "checks_against_measurements": ["On 24 measured vertical ionisation energies of transition metals' compounds (d⁰ and d¹⁰ halides and oxides, metallocenes and two carbonyls), ωB97M-V is off by a mean of 0.22 eV (2.3%), which passes the limit of 5% that was set beforehand, as do its trends. It had no case like this one, so this counts as unchecked.", "On 23 measured adiabatic ionisation energies of transition metals' compounds (small oxides, carbonyls, Cp compounds and three monofluorides), ωB97M-V is off by a mean of 0.22 eV (2.9%), which passes the limit of 5% that was set beforehand, as do its trends. It had no case like this one, so this counts as unchecked.", "On 36 measured adiabatic electron affinities of transition metals' compounds (mostly oxides and carbonyls, with only two halides), ωB97M-V is off by a mean of 0.20 eV (9.8%), which passes the limit of 12% that was set beforehand, as do its trends. It had no case like this one, so this counts as unchecked.", "On 14 measured vertical detachment energies (two thirds of them of metal halides' closed-shell anions), ωB97M-V is off by a mean of 0.13 eV (2.7%), but that is too few to judge. It gave no value for 1 more. Its mean signed error is -2.0%, and its largest is 0.22 eV. Its differences between related molecules are 17% off, and 5 of the 5 that are clearly not zero have the right sign. The other methods' mean errors are PBE0-D3(BJ) 11.1% on 14, r²SCAN-D4 15.0% on 14, B2GP-PLYP-D3(BJ) 5.4% on 14, CCSD(T) 1.2% on 14.", "On 16 measured thresholds of dissociative ionisation (of halomethanes, three hydrides and three carbonyls), ωB97M-V is off by a mean of 0.25 eV (2.1%), which passes the limit of 3% that was set beforehand, as do its trends. It had no case like this one, so this counts as unchecked.", "Vertical affinities and the other thresholds have no check of their own."], "check_of_the_search": "120 of these molecules, of up to 25 atoms, were drawn at random and calculated again from other starts, with twice the search. Of 63 main-group ones, 59 kept their ionisation energies and adiabatic affinity within 0.05 eV (about 0.5% of an ionisation energy), and in 1 a value changed by over 0.2 eV or only one search found the ion. Of 57 with a transition metal, 54 kept their ionisation energies and adiabatic affinity within 0.05 eV (about 0.5% of an ionisation energy), and in none a value changed by over 0.2 eV or only one search found the ion.", "check_in_a_second_code": "Psi4 1.11 repeated ωB97M-V's single points for 56 small molecules drawn at random, from its own first guess and with no search for the electronic state. Of 99 adiabatic ionisation energies and affinities, 88 agree within 0.02 eV (about 0.2% of an ionisation energy, or 1% of an affinity), and 9 differ by over 0.1 eV. In 8 of those Psi4's total energies are the higher, as they would be if it stopped in a higher state. The median difference is 0.3 meV. ", "doubts": ["Some of these results are doubtful; see the notes after them."], "ionisation": {"vertical_ionisation_energy": {"eV": {"ωB97M-V": 6.12, "PBE0-D3(BJ)": 6.02, "r²SCAN-D4": 5.95, "B2GP-PLYP-D3(BJ)": 6.0, "CCSD(T)": 6.09}, "agreement": "They agree on its sign, and span 0.17 eV (3% of ωB97M-V's).", "of_which_eV": {"spin–orbit": 0.01}}, "adiabatic_ionisation_energy": {"eV": {"ωB97M-V": 5.71, "PBE0-D3(BJ)": 5.59, "r²SCAN-D4": 5.52, "B2GP-PLYP-D3(BJ)": 5.6, "CCSD(T)": 5.74}, "agreement": "They agree on its sign, and span 0.22 eV (4% of ωB97M-V's).", "of_which_eV": {"zero-point": 0.06, "spin–orbit": -0.01}}, "the_ion's_relaxation_from_the_neutral's_structure_in_ωB97M-V_eV": -0.45, "the_orbital_that_is_emptied_in_ωB97M-V": {"percent_on": {"Ta 5d": 85, "H 1s": 10}, "rms_radius_Å": 1.5, "without_that_electron_it_is_a": "singlet"}}, "attachment": {"vertical_electron_affinity": {"eV": {"ωB97M-V": 0.01, "PBE0-D3(BJ)": 0.03, "r²SCAN-D4": 0.08, "B2GP-PLYP-D3(BJ)": -0.06, "CCSD(T)": 0.03}, "agreement": "They disagree on its sign, and span 0.14 eV.", "of_which_eV": {"spin–orbit": 0.0}}, "adiabatic_electron_affinity": {"eV": {"ωB97M-V": 0.19, "PBE0-D3(BJ)": 0.14, "r²SCAN-D4": 0.13, "B2GP-PLYP-D3(BJ)": 0.1, "CCSD(T)": 0.24}, "agreement": "They agree on its sign, and span 0.14 eV (74% of ωB97M-V's).", "of_which_eV": {"zero-point": 0.04, "spin–orbit": -0.01}}, "anion's_vertical_detachment_energy": {"eV": {"ωB97M-V": 0.49, "PBE0-D3(BJ)": 0.46, "r²SCAN-D4": 0.46, "B2GP-PLYP-D3(BJ)": 0.39, "CCSD(T)": 0.48}, "agreement": "They agree on its sign, and span 0.10 eV (20% of ωB97M-V's).", "of_which_eV": {"spin–orbit": 0.0}}, "the_ion's_relaxation_from_the_neutral's_structure_in_ωB97M-V_eV": -0.15, "the_extra_electron's_orbital_in_the_relaxed_anion_in_ωB97M-V": {"percent_on": {"Ta 5d": 85, "H 1s": 11}, "rms_radius_Å": 1.6, "without_that_electron_it_is_a": "doublet"}}, "breaking": {"a_threshold_is": "The least energy that an electron has to bring, for two parts at rest in their lowest forms. An ion can appear later than that, since no barrier or rate of breaking is calculated, and attachment happens only at the molecule's resonances, which aren't calculated either. A negative threshold means that the step gives out energy. To break a bond into neutrals or an ion pair, an electron usually has to excite the molecule first, which can take several eV more than the energy given. Only the breaks that are listed were calculated, and another, such as one within a ligand or the loss of H2 or HX, may need less.", "breaks": [{"parts": [{"species": "TaMe3", "name": "trimethyltantalum", "spins": {"TaMe3": "singlet", "TaMe3⁺": "doublet", "TaMe3⁻": "doublet"}, "in_ωB97M-V_eV": {"adiabatic ionisation energy": 6.21, "adiabatic electron affinity": 0.22}}, {"species": "CH3", "name": "methyl radical", "spins": {"CH3": "doublet", "CH3⁺": "singlet", "CH3⁻": "singlet"}, "in_ωB97M-V_eV": {"adiabatic ionisation energy": 9.74, "adiabatic electron affinity": 0.05}}], "thresholds": [{"bond dissociation energy at 0 K": "TaMe4 → TaMe3 + CH3", "eV": {"ωB97M-V": 3.06, "PBE0-D3(BJ)": 3.07, "r²SCAN-D4": 2.9, "B2GP-PLYP-D3(BJ)": 3.04, "CCSD(T)": 2.99}, "agreement": "They agree on its sign, and span 0.17 eV (6% of ωB97M-V's).", "of_which_eV": {"zero-point": -0.15, "spin–orbit": -0.1}}, {"dissociative ionisation": "e⁻ + TaMe4 → TaMe3⁺ + CH3 + 2 e⁻", "eV": {"ωB97M-V": 9.28, "PBE0-D3(BJ)": 9.12, "r²SCAN-D4": 8.95, "B2GP-PLYP-D3(BJ)": 9.16, "CCSD(T)": 9.27}, "agreement": "They agree on its sign, and span 0.33 eV (4% of ωB97M-V's).", "of_which_eV": {"zero-point": -0.1, "spin–orbit": -0.01}, "dissociation_energy_of_TaMe4⁺_into_these_in_ωB97M-V_eV": 3.57}, {"dissociative ionisation": "e⁻ + TaMe4 → TaMe3 + CH3⁺ + 2 e⁻", "eV": {"ωB97M-V": 12.8, "PBE0-D3(BJ)": 13.06, "r²SCAN-D4": 13.06, "B2GP-PLYP-D3(BJ)": 12.82, "CCSD(T)": 12.8}, "agreement": "They agree on its sign, and span 0.26 eV (2% of ωB97M-V's).", "of_which_eV": {"zero-point": -0.11, "spin–orbit": -0.1}, "dissociation_energy_of_TaMe4⁺_into_these_in_ωB97M-V_eV": 7.09}, {"dissociative attachment": "e⁻ + TaMe4 → TaMe3⁻ + CH3", "eV": {"ωB97M-V": 2.84, "PBE0-D3(BJ)": 2.83, "r²SCAN-D4": 2.71, "B2GP-PLYP-D3(BJ)": 2.84, "CCSD(T)": 2.53}, "agreement": "They agree on its sign, and span 0.31 eV (11% of ωB97M-V's).", "of_which_eV": {"zero-point": -0.19, "spin–orbit": -0.04}, "dissociation_energy_of_TaMe4⁻_into_these_in_ωB97M-V_eV": 3.03}, {"dissociative attachment": "e⁻ + TaMe4 → TaMe3 + CH3⁻", "eV": {"ωB97M-V": 3.01, "PBE0-D3(BJ)": 3.14, "r²SCAN-D4": 3.03, "B2GP-PLYP-D3(BJ)": 3.09, "CCSD(T)": 2.94}, "agreement": "They agree on its sign, and span 0.20 eV (7% of ωB97M-V's).", "of_which_eV": {"zero-point": -0.18, "spin–orbit": -0.1}, "dissociation_energy_of_TaMe4⁻_into_these_in_ωB97M-V_eV": 3.19}, {"ion pair": "e⁻ + TaMe4 → TaMe3⁺ + CH3⁻ + e⁻", "eV": {"ωB97M-V": 9.22, "PBE0-D3(BJ)": 9.2, "r²SCAN-D4": 9.08, "B2GP-PLYP-D3(BJ)": 9.21, "CCSD(T)": 9.21}, "agreement": "They agree on its sign, and span 0.14 eV (2% of ωB97M-V's).", "of_which_eV": {"zero-point": -0.13, "spin–orbit": -0.01}}]}], "notes": ["In ωB97M-V the lowest dissociative ionisation here is e⁻ + TaMe4 → TaMe3⁺ + CH3 + 2 e⁻, at 9.28 eV. It's the lowest in the other methods too.", "In ωB97M-V the lowest dissociative attachment here is e⁻ + TaMe4 → TaMe3⁻ + CH3, at 2.84 eV. It's the lowest in the other methods too."]}, "structures": [{"species": "TaMe4", "spin": "doublet", "⟨S²⟩_in_ωB97M-V": 0.75, "in_ωB97X-D3(BJ)": {"parts": [{"part": "Ta", "count": 1, "Hirshfeld_charge_e": 0.65, "Hirshfeld_spin": 0.83}, {"part": "Me", "count": 4, "distances_Å": {"Ta–C": 2.153}, "Hirshfeld_charge_e": -0.16, "Hirshfeld_spin": 0.04}], "angles_degrees": {"C–Ta–C": [105, 120]}, "zero_point_energy_eV": 3.706, "atoms_Å": "Ta 0.000 0.000 0.000; C -1.681 -1.324 0.243; H -1.513 -2.085 1.030; H -1.892 -1.860 -0.701; H -2.596 -0.763 0.509; C 0.157 1.028 1.885; H -0.733 1.650 2.107; H 1.040 1.695 1.892; H 0.283 0.314 2.720; C 1.606 -1.275 -0.657; H 1.778 -2.090 0.071; H 1.403 -1.742 -1.641; H 2.553 -0.711 -0.742; C -0.083 1.570 -1.471; H 0.845 2.175 -1.500; H -0.246 1.158 -2.485; H -0.924 2.257 -1.260"}}, {"species": "TaMe4⁺", "spin": "singlet", "starts_relaxed": {"by the learned potential": 22, "by DFT": 2}, "in_ωB97X-D3(BJ)": {"parts": [{"part": "Ta", "count": 1, "Hirshfeld_charge_e": 0.92}, {"part": "Me", "count": 4, "distances_Å": {"Ta–C": 2.084}, "Hirshfeld_charge_e": 0.02}], "angles_degrees": {"C–Ta–C": [109, 110]}, "zero_point_energy_eV": 3.761, "atoms_Å": "Ta 0.000 0.000 0.000; C 1.141 -0.765 1.567; H 1.629 0.057 2.123; H 1.926 -1.442 1.180; H 0.503 -1.333 2.270; C -1.875 -0.909 -0.005; H -1.875 -1.800 0.650; H -2.644 -0.203 0.363; H -2.151 -1.225 -1.028; C -0.226 2.057 0.248; H 0.417 2.605 -0.465; H -1.277 2.355 0.073; H 0.056 2.355 1.275; C 0.960 -0.378 -1.810; H 0.437 -1.177 -2.367; H 2.005 -0.697 -1.637; H 0.972 0.534 -2.435"}}, {"species": "TaMe4⁻", "spin": "triplet", "⟨S²⟩_in_ωB97M-V": 2.01, "spins_relaxed": ["singlet", "triplet"], "electronic_energies_of_other_low_spins_over_this_one_eV": {"singlet": {"ωB97M-V": 0.22, "PBE0-D3(BJ)": 0.22, "r²SCAN-D4": 0.25, "B2GP-PLYP-D3(BJ)": 0.21, "note": "This is a mixture of spins (⟨S²⟩ is 1.00 in ωB97M-V), so the pure singlet's gap may differ much. It's probably about twice as large."}}, "starts_relaxed": {"by the learned potential": 36, "by DFT": 4}, "in_ωB97X-D3(BJ)": {"parts": [{"part": "Ta", "count": 1, "Hirshfeld_charge_e": 0.39, "Hirshfeld_spin": 1.61}, {"part": "Me", "count": 4, "distances_Å": {"Ta–C": 2.233}, "Hirshfeld_charge_e": -0.35, "Hirshfeld_spin": 0.1}], "angles_degrees": {"C–Ta–C": [103, 104, 122]}, "zero_point_energy_eV": 3.662, "atoms_Å": "Ta 0.000 0.000 0.000; C -1.722 -1.392 0.289; H -1.430 -2.120 1.080; H -1.990 -1.996 -0.605; H -2.660 -0.911 0.640; C 0.132 1.083 1.949; H -0.824 1.641 2.083; H 0.944 1.840 2.009; H 0.239 0.431 2.841; C 1.635 -1.335 -0.729; H 1.842 -2.216 -0.085; H 1.316 -1.739 -1.717; H 2.610 -0.830 -0.900; C -0.046 1.642 -1.513; H 0.932 2.173 -1.455; H -0.152 1.304 -2.566; H -0.828 2.412 -1.346"}}], "notes_on_the_results": {"doubts": ["TaMe4 keeps 1 imaginary mode, of up to 132i cm⁻¹, which pushing the atoms that way didn't remove.", "The triplet of TaMe3 lies too close to its singlet to be sure of its spin.", "In ωB97M-V, TaMe3 is a mixture of spins (⟨S²⟩ is 0.27, against 0.00 for a pure singlet), and no energy is corrected for that.", "The methods disagree on the spin of TaMe3⁻: the quartet is lower in PBE0-D3(BJ) and r²SCAN-D4, by up to 0.04 eV. The relaxed TaMe3⁻ is taken as the doublet in every method.", "In the reference determinant of B2GP-PLYP-D3(BJ), TaMe3⁻ is a mixture of spins (⟨S²⟩ is 1.17, against 0.75 for a pure doublet), which makes B2GP-PLYP-D3(BJ) less sure."]}, "run_times": ["ωB97X-D3(BJ) relaxations of a neutral species, with its vibrations, and its single points in four functionals and with spin–orbit coupling, and its ions at that structure, its Hartree–Fock orbitals and its dipole in small fields, in PySCF, 2 runs (13 to 17 atoms): 849 to 1,005 s each on 8 vCPUs (AMD EPYC).", "CCSD(T) in a quadruple-zeta basis, in PySCF, 12 runs (13 to 17 atoms): 377 to 4,718 s each on 16 vCPUs (AMD EPYC).", "search over the ions' shapes, conformers and spins, with the learned potential OrbMol-v2, 3 runs (4 to 17 atoms): 24 to 64 s each on 4 vCPUs (AMD EPYC, Intel Xeon).", "ωB97X-D3(BJ) relaxations of a cation, with its vibrations, and its single points in four functionals and with spin–orbit coupling, in PySCF, 2 runs (13 to 17 atoms): 259 to 391 s each on 8 vCPUs (AMD EPYC).", "ωB97X-D3(BJ) relaxations of an anion, with its vibrations, and its single points in four functionals and with spin–orbit coupling, in PySCF, 2 runs (13 to 17 atoms): 780 to 929 s each on 8 vCPUs (AMD EPYC).", "ωB97X-D3(BJ) relaxations of a neutral species, with its vibrations, and its single points in four functionals and with spin–orbit coupling, and its ions at that structure, its Hartree–Fock orbitals and its dipole in small fields, in PySCF (4 atoms): 35 s on 4 vCPUs (AMD EPYC).", "CCSD(T) in a quadruple-zeta basis, in PySCF, 3 runs (4 atoms): 9 to 14 s each on 4 vCPUs (AMD EPYC).", "ωB97X-D3(BJ) relaxations of a cation, with its vibrations, and its single points in four functionals and with spin–orbit coupling, in PySCF (4 atoms): 17 s on 4 vCPUs (AMD EPYC).", "ωB97X-D3(BJ) relaxations of an anion, with its vibrations, and its single points in four functionals and with spin–orbit coupling, in PySCF (4 atoms): 29 s on 4 vCPUs (AMD EPYC)."]}